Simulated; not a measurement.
{"material": "LaAl₀.₂₅Sc₀.₇₅O₃/KSbO₃ on YSc₀.₅Lu₀.₅O₃(001)", "family": "junctions of perovskite oxides", "design": {"substrate": "YSc0.5Lu0.5O3", "face": "001", "first": "LaAl0.25Sc0.75O3", "second": "KSbO3"}, "method": "PAW at 520 eV. Each layer is relaxed in r²SCAN as a strained bulk crystal. Its band edges are those of a dielectric-dependent hybrid, which is PBE0 with its share of exact exchange set once to the inverse of the layer's electronic permittivity in r²SCAN. r²SCAN adds the shifts from a finer k-mesh and from spin–orbit coupling. The potentials at the atoms of an r²SCAN superlattice line up the two layers, whose middles are held while the interfaces relax, and the barriers are the mean of its two interfaces'.", "check_against_measurements": {"summary": "The barrier for holes was compared with five measured junctions (Schafranek et al., 2011; Treske et al., 2015; Baniecki et al., 2017; Kim et al., 2019; Hoffmann et al., 2026), which are too few for a verdict. Two of the five are photoemission values that their authors think 0.3 and 0.4 eV too small, and two more junctions were left out since laboratories disagree. Its mean error was 0.58 eV in a value, more than the measured values' mean size of 0.34 eV, and 0.43 eV in a change between two junctions, which beats predicting no change (0.73 eV) only through one of the five. Two barriers calculated as 1.1 eV were measured as 0.16 and 0.30 eV, and one calculated as −0.54 eV as 0.15 eV. HSE06, which hadn't been chosen beforehand, did better on the same five, with 0.37 eV in a value and 0.16 eV in a change. The barrier for electrons did worse than predicting no change, with a mean error of 1.2 eV on six junctions, whose values were derived from valence offsets and gaps, or from tunnelling fits that their authors call underestimates (Kim et al., 2017 and 2019; Cho et al., 2021). Alloys and the gaps are unchecked.", "properties": {"barrier for holes": {"bar": "missed, with too few cases, an error in a change of 0.43 eV, against a bar of 0.35 and 0.73 for predicting no change, and an error in a value of 0.58 eV, against a bar of 0.17", "least_change_taken_as_resolved": "0.75 eV"}}, "failed": {"barrier for electrons": "an error in a change of 0.83 eV, against a bar of 0.13 and 0.27 for predicting no change"}}, "no_result": "A layer has next to no gap in r²SCAN, so it has no permittivity to set the hybrid by.", "run_times": ["r²SCAN relaxation of a strained layer in the DFT code, 4 runs (20 atoms): 43 to 116 s each on 16 vCPUs (Intel Xeon).", "r²SCAN bands and permittivity of a strained layer in the DFT code (20 atoms): 121 s on 16 vCPUs (Intel Xeon).", "r²SCAN bands and permittivity of a strained layer in the DFT code, with no result: 17 s on 16 vCPUs (Intel Xeon).", "r²SCAN relaxation of the superlattice (120 atoms): 268 s on 16 vCPUs (AMD EPYC)."]}